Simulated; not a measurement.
{"formula": "Bi2Fe4O9", "space_group": "Pbam", "property": "relaxed structure and ground state", "method": {"name": "r²SCAN", "program": "VASP 6.6.1", "in_general": "The crystal is relaxed with density functional theory in VASP, a plane-wave PAW code, using r²SCAN, a meta-GGA functional, with spin. DFT starts from a learned potential's guess (PET-MAD or PET-OMat) where that lies near the starting structure, and from the starting structure too where the guess goes far. A few collinear magnetic orders are tried wherever a moment survives, and the relaxation keeps the starting symmetry unless such an order lowers it. All this is at 0 K, for perfectly ordered crystals, without zero-point energy, spin–orbit coupling, a Hubbard U or long-range dispersion forces. VASP gives the energies, forces and stresses, and our own optimiser moves the atoms and the cell, with the stress corrected for the finite cutoff.", "caveats": ["Spin–orbit coupling, which is left out, may narrow or close this gap. In our tests on 266 insulators with bismuth, pooled over methods from PBE and r²SCAN to hybrids and G₀W₀, it took 0.45 eV off the gap in the median, and up to 1.7."]}, "caution": "Some of these results are doubtful; see the notes after them.", "structure": {"cell": {"a": 8.01, "b": 8.455, "c": 6.008}, "sites": [["Bi", "4g", 0.1801, 0.324, 0], ["Fe", "4e", 0, 0, 0.2605], ["Fe", "4h", 0.1473, 0.6621, 0.5], ["O", "2d", 0, 0.5, 0.5], ["O", "4g", 0.1505, 0.0679, 0], ["O", "4h", 0.1364, 0.0908, 0.5], ["O", "8i", 0.1283, 0.7931, 0.2429]], "relaxed_in": "r²SCAN", "starting_structure": "a measured one from the Crystallography Open Database", "before_relaxation": {"space_group": "Pbam", "cell": {"a": 7.905, "b": 8.428, "c": 6.005}, "sites": [["Bi", "4g", 0.1761, 0.3285, 0], ["Fe", "4e", 0, 0, 0.257], ["Fe", "4h", 0.149, 0.666, 0.5], ["O", "2d", 0, 0.5, 0.5], ["O", "4g", 0.143, 0.085, 0], ["O", "4h", 0.137, 0.082, 0.5], ["O", "8i", 0.127, 0.802, 0.243]]}}, "values": {"volume_Å3_per_atom": 13.56, "density_g_per_cm3": 6.41, "formation_energy_eV_per_atom": -1.562, "cohesive_energy_eV_per_atom": 4.79, "band_gap_eV": 1.64, "least_direct_gap_eV": 1.65, "magnetic_order": "antiferromagnetic", "net_spin_moment_μB_per_formula_unit": 0.0, "largest_atomic_spin_moment_μB": 3.82}, "measured": ["Measured at an unlisted temperature: a = 7.905 Å, b = 8.428 Å and c = 6.005 Å (Niizeki and Wachi, Zeitschrift für Kristallographie 127, 173, 1968; COD 9008148). The relaxed volume is 1.7% larger. In the measured cell, the relaxed fractional coordinates put every atom within 0.16 Å of its measured place."], "notes_on_the_results": {"notes": ["Relaxed Bi₂Fe₄O₉: space group Pbam, 30 atoms in the primitive cell, 13.56 Å³ per atom, 6.41 g/cm³", "Neighbours: Bi has 6 O (3 at 2.13 to 2.18, 1 at 2.47 and 2 at 3.04 Å) [4 more O at 3.61 to 3.65 Å]. Fe1 has 6 O (2 at 1.96, 2 at 2.03 and 2 at 2.06 Å) [FeO₆ octahedron, angles 81 to 97°]. Fe2 has 4 O (1 at 1.81, 1 at 1.83 and 2 at 1.91 Å) [FeO₄ tetrahedron, angles 105 to 113°]. O1 has 2 Fe at 1.81 Å (180° apart). O2 has 2 Fe at 2.06 Å and 2 Bi at 2.18 and 2.47 Å. O3 has 3 Fe (1 at 1.83 and 2 at 1.96 Å). O4 has 2 Fe at 1.91 and 2.03 Å and 2 Bi at 2.13 and 3.04 Å. The shortest Fe–Fe distance is 2.88 Å and Bi–Fe 3.35 Å.", "DFT ends in this structure both from the starting structure and from a learned potential's guess.", "Formation energy: −1.562 eV per atom, from rhombohedral Bi (space group R-3m), ferromagnetic bcc Fe (space group Im-3m) and O₂ molecules.", "Magnetism: antiferromagnetic, with no net moment. Spins are parallel out to 2.88 Å, and opposed in all of the Fe1–Fe1 pairs at 3.13 Å and in half of the Fe1–Fe2 pairs at 3.41 Å. The pairs that O bridges at over 140° are Fe–O–Fe at 3.62 Å (180°), all opposed. The moments within atomic spheres, whose radii are about 0.4 of each atom's shortest bond and so grow with it, are Fe1 ±3.82; Fe2 ±3.54 and ±3.49; O3 ±0.06; O4 ±0.19 and ±0.02 μB.", "This is the lowest state found from 31 collinear starts. On the structure relaxed from parallel spins, rougher runs with fewer k-points give the states these energies in meV per Fe, by the share of pairs that are opposed: this order (none of Fe1–Fe1 at 2.94 Å, all at 3.10 Å, half of Fe1–Fe2 at 3.39 Å and all of Fe2–Fe2 at 3.69 Å), −261; none of Fe1–Fe1 at 2.94 Å, all at 3.10 Å, all of Fe1–Fe2 at 3.39 Å and none of Fe2–Fe2 at 3.69 Å, −225; none of Fe1–Fe1 at 2.94 Å, none at 3.10 Å, all of Fe1–Fe2 at 3.39 Å and none of Fe2–Fe2 at 3.69 Å, −215; parallel, 0. With each relaxed and with the full k-points, this state lies 285 meV per Fe below parallel spins. The list leaves out further states, from −201 up.", "By our own fit to the orders' energies, the couplings compete. So a non-collinear order, which this search leaves out, may be lower.", "This order shifts atoms by up to 0.02 Å, which is averaged out in the structure above. Before that averaging, Fe1 has 6 O at 1.96 to 2.06 Å.", "Band gap (r²SCAN): 1.64 eV, indirect. The least direct gap is 1.65 eV. That is in the zone of the magnetic cell, which is twice as large as the crystal's primitive cell and folds its bands. Spin–orbit coupling, which is left out, may narrow or close this gap. In our tests on 266 insulators with bismuth, pooled over methods from PBE and r²SCAN to hybrids and G₀W₀, it took 0.45 eV off the gap in the median, and up to 1.7."], "on_the_method": {"caveats": ["By our own fit to the orders' energies, the couplings compete. So a non-collinear order, which this search leaves out, may be lower."]}}, "run_times": {"this_calculation": ["The learned potential PET-OMat, first guess at the structure, which DFT may not use (30 atoms): 10 s on 4 vCPUs (AMD EPYC).", "VASP, r²SCAN single point, 39 runs (spin-polarised): from 4.9 min (30 atoms, 3×3×3 k-mesh, light settings) to 91 min (60 atoms, 24 k-points) on 16 vCPUs, summing to 15 h.", "VASP, r²SCAN single point (30 atoms, 24 k-points, light settings): 43 min on 4 vCPUs (AMD EPYC).", "The learned potential PET-OMat, finite-difference Hessian to precondition DFT's relaxation, 6 runs: from 10 s (30 atoms) to 20 s (60 atoms) on 4 vCPUs (AMD EPYC), summing to 87 s.", "VASP, r²SCAN relaxation, 3 runs (30 atoms, spin-polarised): from 31 min (24 k-points, 4 steps) to 52 min (3×3×3 k-mesh, 6 steps) on 16 vCPUs (AMD EPYC), summing to 2.0 h.", "VASP, r²SCAN relaxation, 3 runs (60 atoms, spin-polarised): from 1.7 h (24 k-points, 3 steps) to 7.8 h (16 k-points, 12 steps) on 32 vCPUs (AMD EPYC), summing to 11 h.", "VASP, r²SCAN single point with band energies (60 atoms, 24 k-points, bands at 54 k-points, spin-polarised): 4.1 h on 32 vCPUs (Intel Xeon).", "Together these used 768 vCPU-hours."]}}